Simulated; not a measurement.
{"formula": "AgMgCr2O8", "space_group": "C2/m", "property": "relaxed structure and formation energy", "method": {"name": "r²SCAN", "program": "dft", "known_error": "On oxides and halides in our tests, it missed measured formation enthalpies by 0.07 eV per atom and volumes by 1% on average. Its competing phases and elements may have used any of our builds. Put on one zero, their energies agreed within 0.13 meV per atom in nine of ten, but about one magnetic run in fifty ended in another state."}, "notes": ["A learned potential took the relaxation's first steps, and DFT finished it. No distortion of lower symmetry was looked for, except any that an order of spins or orbitals brings, so the crystal may be unstable against one.", "The hull is built from a list of measured and predicted phases of these elements, in the same method. Most of those were relaxed by a learned potential and then loosely by DFT, which in a few left the potential's cell as it was.", "In our tests the cohesive energies of 22 transition metals missed by 0.4 eV per atom on average, and a compound carries its elements' errors in proportion.", "A label such as O1 counts that element's sites, in the structure's order.", "Through its 6 O, Ag shares edges with 2 Mg, and corners with 6 Cr. Through its 6 O, Mg shares edges with 2 Ag, and corners with 6 Cr. Through its 4 O, Cr shares corners with 3 Ag and 3 Mg.", "Our list of phases has no other structure of this formula, so none was compared.", "Its gap is called direct or indirect in the zone of the magnetic cell, which is twice as large as the crystal's primitive cell and folds its bands.", "r²SCAN can choose the wrong magnetic order, or give one to a crystal that really has none."], "caution": "Some of these results are doubtful; see the notes after them.", "values": {"formation_energy_eV_per_atom": -1.749, "energy_above_hull_meV_per_atom": 24, "cohesive_energy_eV_per_atom": 4.61, "band_gap_eV": 0.7, "gap_is_direct": false, "least_direct_gap_eV": 0.76, "density_g_per_cm3": 3.89, "volume_Å3_per_atom": 12.96, "magnetic_order": "antiferromagnetic", "kind_of_order_is_decided_in_this_method": true, "net_moment_μB_per_formula_unit": 0.0, "dimensions_of_bonding": 3, "is_polar": false, "nearest_neighbours_Å": {"Cr–O": 1.59, "Mg–O": 2.07, "Ag–O": 2.17}, "neighbours": {"Ag": "6 O (4 at 2.17 and 2 at 2.50 Å) [AgO₆ octahedron, uneven bonds, angles 79 to 101°]", "Mg": "6 O (2 at 2.07 and 4 at 2.08 Å) [MgO₆ octahedron, angles 83 to 97°]", "Cr": "4 O (1 at 1.59, 1 at 1.61 and 2 at 1.70 Å) [CrO₄ tetrahedron]", "O1": "1 Cr at 1.61 Å and 1 Mg at 2.07 Å", "O2": "1 Cr at 1.59 Å and 1 Ag at 2.50 Å (Cr–O–Ag 122°)", "O3": "1 Cr at 1.70 Å, 1 Mg at 2.08 Å and 1 Ag at 2.17 Å"}, "shortest_distances_of_other_pairs_Å": {"Ag–Mg": 3.19, "Ag–Cr": 3.38, "Mg–Cr": 3.46, "Cr–Cr": 3.88}, "lowest_mixture_of_other_formulas": [{"formula": "MgCrO4", "space_group": "Cmcm", "share_of_atoms": 0.5, "formation_energy_eV_per_atom": -2.278, "structure_is_from": "the Materials Project"}, {"formula": "Ag2Cr2O7", "space_group": "P-1", "share_of_atoms": 0.458, "formation_energy_eV_per_atom": -1.38, "structure_is_from": "the Materials Project"}, {"formula": "O2", "space_group": "C2/m", "share_of_atoms": 0.042, "formation_energy_eV_per_atom": -0.028, "structure_is_from": "the Materials Project"}], "energy_above_that_mixture_meV_per_atom": 24}, "structure": {"cell": {"a": 8.795, "b": 5.545, "c": 6.385, "beta": 92.53}, "sites": [["Ag", "2a", 0, 0, 0], ["Mg", "2c", 0, 0, 0.5], ["Cr", "4i", 0.3612, 0, 0.7549], ["O", "4i", 0.2327, 0, 0.5672], ["O", "4i", 0.2823, 0, 0.9737], ["O", "8j", 0.03, 0.2486, 0.2605]], "relaxed_in": "r²SCAN", "before_relaxation": {"source": "a calculated one from the Alexandria database", "space_group": "P-3m1", "cell": {"a": 5.621, "c": 6.1}, "sites": [["Ag", "1a", 0, 0, 0], ["Mg", "1b", 0, 0, 0.5], ["Cr", "2d", "1/3", "2/3", 0.2005], ["O", "2d", "1/3", "2/3", 0.9368], ["O", "6i", 0.1675, 0.8325, 0.2842]]}}, "notes_on_the_results": {"notes": ["The crystal's relaxation began in space group P-3m1 with 12 atoms in the primitive cell, and didn't keep that symmetry.", "The formation energy is relative to fcc Ag, hcp Mg, antiferromagnetic bcc Cr and O₂ molecules.", "The starting structure's symmetry leaves electrons in a partly filled degenerate level, so strains that split it were tried too, and led to this state.", "Without a U, the gap in r²SCAN of a compound with moments on an open d shell can be several times too narrow."]}, "run_times": {"relaxation_and_ground_state": ["The learned potential PET-OMat, first guess at the structure, which DFT may not use (12 atoms): 12 s on 4 vCPUs (AMD EPYC).", "r²SCAN single point, 19 runs (12 atoms): from 7 s (180 k-points, light settings) to 23 s (135 k-points, spin-polarised, light settings) on 4 vCPUs (AMD EPYC), summing to 4.5 min.", "r²SCAN single point, 22 runs (spin-polarised): from 6 s (12 atoms, 384 k-points, light settings) to 1.9 min (48 atoms, 288 k-points) on 16 vCPUs (AMD EPYC), summing to 7.6 min.", "r²SCAN relaxation, 4 runs (spin-polarised): from 9 s (12 atoms, 128 k-points, 2 steps) to 38 s (24 atoms, 120 k-points, 10 steps) on 16 vCPUs (AMD EPYC), summing to 94 s.", "r²SCAN single point with band energies, 2 runs (24 atoms, 135 k-points, spin-polarised): 25 s (bands at 36 k-points) and 29 s (bands at 108 k-points) on 16 vCPUs (AMD EPYC).", "Together these used 3.0 vCPU-hours."]}}